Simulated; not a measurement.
{"formula": "Rh2PdIn3", "space_group": "P4/mmm", "property": "relaxed structure and formation energy", "method": {"name": "r²SCAN", "program": "dft", "known_error": "On alloys and other crystals with few anions or none in our tests, it missed measured formation enthalpies by 0.05 eV per atom and volumes by 1.5% on average. Its competing phases and elements may have used any of our builds. Put on one zero, their energies agreed within 0.13 meV per atom in nine of ten, but about one magnetic run in fifty ended in another state."}, "notes": ["A learned potential took the relaxation's first steps, and DFT finished it. No distortion of lower symmetry was looked for, except any that an order of spins or orbitals brings, so the crystal may be unstable against one.", "The hull is built from a list of measured and predicted phases of these elements, in the same method. Most of those were relaxed by a learned potential and then loosely by DFT, which in a few left the potential's cell as it was.", "In our tests the cohesive energies of 22 transition metals missed by 0.4 eV per atom on average, and a compound carries its elements' errors in proportion.", "The states at the Fermi level are averaged over about 0.1 eV.", "A label such as In1 counts that element's sites, in the structure's order.", "The formation energy is relative to fcc Rh, fcc Pd (ferromagnetic in r²SCAN, unlike the real metal; the moments lower that metal by about 10 meV per Pd atom) and tetragonal In.", "Our list of phases has no other structure of this formula, so none was compared."], "values": {"formation_energy_eV_per_atom": -0.525, "energy_above_hull_meV_per_atom": 9, "cohesive_energy_eV_per_atom": 4.22, "band_gap_eV": 0.0, "states_at_fermi_level_per_eV_per_atom": 0.41, "unenhanced_sommerfeld_coefficient_mJ_per_K2_per_mol_of_atoms": 0.96, "density_g_per_cm3": 10.83, "volume_Å3_per_atom": 16.79, "magnetic_order": "none", "dimensions_of_bonding": 3, "is_polar": false, "nearest_neighbours_Å": {"Rh–In": 2.78, "Pd–In": 2.83}, "neighbours": {"Rh": "8 In at 2.78 Å and 4 Rh at 3.14 Å", "Pd": "8 In at 2.83 Å and 4 Pd at 3.14 Å", "In1": "8 Rh at 2.78 Å and 4 In at 3.14 Å", "In2": "4 Rh at 2.78 Å, 4 Pd at 2.83 Å and 4 In at 3.14 Å"}, "shortest_distances_of_other_pairs_Å": {"Rh–Pd": 3.43}, "lowest_mixture_of_other_formulas": [{"formula": "RhIn", "space_group": "Pm-3m", "share_of_atoms": 0.667, "formation_energy_eV_per_atom": -0.515, "structure_is_from": "the Materials Project"}, {"formula": "Pd13In9", "space_group": "P-3m1", "share_of_atoms": 0.175, "formation_energy_eV_per_atom": -0.588, "structure_is_by_analogy": true}, {"formula": "Pd2In3", "space_group": "P-3m1", "share_of_atoms": 0.159, "formation_energy_eV_per_atom": -0.556, "structure_is_from": "the Materials Project"}], "energy_above_that_mixture_meV_per_atom": 9}, "structure": {"cell": {"a": 3.141, "c": 10.208}, "sites": [["Rh", "2g", 0, 0, 0.3363], ["Pd", "1a", 0, 0, 0], ["In", "1d", 0.5, 0.5, 0.5], ["In", "2h", 0.5, 0.5, 0.1724]], "relaxed_in": "r²SCAN", "before_relaxation": {"source": "a calculated one from the Alexandria database", "space_group": "P4/mmm", "cell": {"a": 3.178, "c": 10.257}, "sites": [["Rh", "2g", 0, 0, 0.3366], ["Pd", "1a", 0, 0, 0], ["In", "1d", 0.5, 0.5, 0.5], ["In", "2h", 0.5, 0.5, 0.1719]]}}, "notes_on_the_results": {"notes": ["The relaxed crystal is itself among the listed phases, one from Alexandria.", "No lower state came from starting with parallel or opposed spins."]}, "run_times": {"relaxation_and_ground_state": ["The learned potential PET-MAD, first guess at the structure, which DFT may not use (6 atoms): 14 s on 4 vCPUs (AMD EPYC).", "r²SCAN single point, 13 runs: from 7 s (6 atoms, 384 k-points, light settings) to 33 s (12 atoms, 200 k-points, spin-polarised, light settings) on 4 vCPUs (AMD EPYC), summing to 3.2 min.", "r²SCAN relaxation (6 atoms, 392 k-points, 7 steps): 19 s on 4 vCPUs (AMD EPYC).", "r²SCAN single point with band energies (6 atoms, 486 k-points, bands at 207 k-points): 22 s on 4 vCPUs (AMD EPYC).", "Together these used 16 vCPU-minutes."]}}